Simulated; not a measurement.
{"formula": "ZrOF2", "space_group": "Pca2_1", "property": "one free layer's structure and bands, and the energy to peel it off the crystal", "method": {"name": "r²SCAN+rVV10, with HSE06 for the gap that is marked so", "program": "dft", "known_error": "In our tests its exfoliation energies lay within the wide scatter of measurements for three crystals and 35% under the one measurement for a fourth, the gaps of 11 monolayers were on average a fifth narrower than tunnelling spectra give on a substrate (which itself narrows them), and the ionisation energies of three dichalcogenides were within 0.15 eV of the usual values on a substrate, so that with the narrow gaps their affinities came out 0.4 to 0.6 eV too large, while wide-gap BN's ionisation energy was 1.5 eV too small. Those tests were all without HSE06."}, "notes": ["Here k is in the reciprocal vectors of the layer's cell.", "The layer's values leave out spin–orbit coupling.", "The shortest contact between the crystal's layers is F–F.", "The layer was relaxed with about 14 Å of vacuum between its images, keeping its symmetry, and wasn't tested for distortions or unstable vibrations. Its cell is converged to about 0.3% by its stress, with any steps made between relaxations in fixed cells.", "The space group and the ground state are the bulk crystal's, as are the sizes of the errors in the later notes, though their warnings about the method hold for the layer too.", "The remaining notes are on the crystal's structure and ground state.", "The gap of a halide in r²SCAN+rVV10 is typically 25 to 35% too narrow, by our tests."], "caution": "Some of these results are doubtful; see the notes after them.", "values": {"exfoliation_energy_meV_per_Å2": 16.1, "exfoliation_energy_meV_per_atom": 26, "exfoliation_energy_from_a_better_stacking_meV_per_Å2": 20.1, "layer_band_gap_eV": 4.79, "layer_gap_is_direct": null, "layer_least_direct_gap_eV": 4.83, "layer_least_direct_gap_at": "Γ", "layer_band_gap_hse06_eV": 5.98, "layer_ionisation_energy_eV": 8.2, "layer_electron_affinity_eV": 3.41, "layer_magnetic_order": "none", "layer_thickness_between_outermost_nuclei_Å": 5.03, "layer_strain_when_freed_percent": 0.0, "layer_spacing_in_the_crystal_Å": 7.44, "shortest_contact_between_layers_Å": 2.78}, "structure": {"free_layer": {"layer_group_in_its_standard_setting": "pb2_1a", "cell": {"a": 4.997, "b": 5.267, "gamma": 90.0}, "columns": ["element", "x", "y", "height_Å"], "atoms": [["Zr", 0.0782, 0.9744, -1.352], ["Zr", 0.5782, 0.5256, -1.352], ["Zr", 0.0782, 0.4744, 1.352], ["Zr", 0.5782, 0.0256, 1.352], ["O", 0.4232, 0.8565, -0.293], ["O", 0.9232, 0.6435, -0.293], ["O", 0.4232, 0.3565, 0.293], ["O", 0.9232, 0.1435, 0.293], ["F", 0.2811, 0.687, -2.514], ["F", 0.7811, 0.813, -2.514], ["F", 0.3666, 0.2096, -2.214], ["F", 0.8667, 0.2904, -2.214], ["F", 0.3666, 0.7096, 2.214], ["F", 0.8667, 0.7904, 2.214], ["F", 0.2811, 0.187, 2.514], ["F", 0.7811, 0.313, 2.514]], "relaxed_in": "r²SCAN+rVV10"}, "bulk_crystal": {"cell": {"a": 5.267, "b": 7.444, "c": 4.997}, "sites": [["Zr", "4a", 0.0247, 0.1815, 0], ["O", "4a", 0.1449, 0.0388, 0.3427], ["F", "4a", 0.1831, 0.3361, 0.6978], ["F", "4a", 0.2063, 0.7037, 0.7941]], "relaxed_in": "r²SCAN+rVV10", "starting_structure": "a calculated one from the Open Quantum Materials Database"}}, "ground_state": {"method": "r²SCAN+rVV10", "program": "dft", "energy_above_hull_meV_per_atom": 52, "magnetic_order": "none"}, "notes_on_the_results": {"notes": ["By an estimate from runs of rigid layers, the crystal would gain 4.0 meV/Å² by sliding its layers to another stacking.", "The layer's gap comes out indirect, with its valence top at Γ and its conduction bottom at a point near k = (0.36, 0.12), but by under 0.1 eV, too little for the method to settle.", "In HSE06, by the DFT code, at the same positions and without spin–orbit coupling, the layer's gap is 5.98 eV, direct or nearly so. The crystal's gap in HSE06 is 5.95 eV."]}, "run_times": {"this_property": ["r²SCAN+rVV10 single point, 14 runs (16 atoms): from 17 s to 25 s (both of those: 100 k-points) on 4 vCPUs (AMD EPYC), summing to 4.8 min.", "r²SCAN+rVV10 single point, 22 runs (16 atoms, 100 k-points): 6 to 27 s each on 16 vCPUs (AMD EPYC), summing to 3.9 min.", "r²SCAN+rVV10 relaxation in a fixed cell, 3 runs (16 atoms, 25 k-points, cell with vacuum): from 10 s (4 steps) to 19 s (6 steps) on 16 vCPUs (AMD EPYC), summing to 41 s.", "r²SCAN+rVV10 single point with band energies, 2 runs (16 atoms, 25 k-points, cell with vacuum): 13 s (bands at 26 k-points) and 16 s (bands at 43 k-points) on 16 vCPUs (AMD EPYC).", "HSE06 single point with band energies, 2 runs (16 atoms): 26 s (12 k-points, bands at 2 k-points, cell with vacuum) and 29 s (36 k-points, bands at 3 k-points) on 16 vCPUs (AMD EPYC).", "Together these used 1.9 vCPU-hours."]}}